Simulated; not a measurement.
{"formula": "CrRh2Pd", "space_group": "P4/mmm", "property": "optical response and colour of a metal", "method": {"name": "r²SCAN", "program": "dft", "known_error": "In our tests on 21 metals, its reflectance near 633 nm missed the measured one by 4 percentage points in the median, but by 19 to 28 in copper, TiN and AuAl₂, and in an earlier test by 38 in VN."}, "notes": ["The spectrum is that of independent particles, without local fields or spin–orbit coupling. The free electrons' damping isn't calculated, but taken as 0.1 eV. The transitions between bands are smeared by 0.1 eV, and their lifetimes, which would smooth peaks and dips, are left out.", "A reflectance is a flat surface's at normal incidence, and the colour is that of its mirror reflection in daylight. They and ε are means over polarisations. The film is free-standing and has that mean ε, and the sunlight is AM1.5G. The sphere is far smaller than the wavelength, and a value for a range is a mean over photon energy. The dip is the lowest clear local minimum from 390 to 750 nm, and its place is only rough.", "These are the figures of the magnetic order that is given, and can change much with that order. The plasma energy and colour can be far off if the moments are false.", "The lowest plasmon is taken as the first energy at which ε₁ rises through zero with an ε₂ under 2, or under 5 if that zero is sharp. The strongest peak of energy loss can lie far higher. Over 8 eV ε₁ often grazes zero, so the plasmon can be many eV wide, and another zero could have counted. Its energy hasn't been tested against measurement.", "The remaining notes are on the crystal's structure and ground state.", "r²SCAN puts the magnetic metals Cr, Fe and Co too low in energy beside many of their compounds, so one that has been made can seem unstable, most of all where that element is among its competing phases.", "r²SCAN can give a metal moments that are too large, or that the real one lacks, and can choose the wrong order."], "structure": {"cell": {"a": 2.695, "c": 7.618}, "sites": [["Cr", "1a", 0, 0, 0], ["Rh", "2h", 0.5, 0.5, 0.2344], ["Pd", "1b", 0, 0, 0.5]], "relaxed_in": "r²SCAN", "starting_structure": "a calculated one from the Alexandria database"}, "values": {"unscreened_plasma_energy_of_free_electrons_eV": 5.81, "least_unscreened_plasma_energy_over_polarisations_eV": 3.66, "polarisation_of_plasmon_and_onset": "across c", "lowest_plasmon_eV": 9.16, "interband_onset_eV": null, "reflectance_percent": {"450 nm": 66, "550 nm": 70, "633 nm": 73, "650 nm": 74}, "permittivity_at_633_nm": {"ε1": -19, "ε2": 29}, "dip_in_reflectance": {"wavelength_nm": 480, "reflectance_percent": 66}, "interband_ε2": {"0.5 eV": 144, "0.75 eV": 83, "1 eV": 67, "1.25 eV": 52, "1.5 eV": 40, "2 eV": 28, "3 eV": 19, "5 eV": 5.9}, "plasmonic_quality_−ε1/ε2_at_633_nm": 0.65, "colour_CIELAB": {"L*": 87, "a*": 1, "b*": 3, "C*": 3}, "sunlight_absorbed_by_an_opaque_piece_percent": 25, "daylight_through_a_10_nm_film_percent": 14, "width_of_hyperbolic_range_eV": 0.0, "absorption_of_a_small_sphere_in_water_um2_per_um3": {"400 to 700 nm": 9.8, "700 to 1350 nm": 2.3}, "mean_interband_ε2_from_800_to_2500_nm": 71}, "ground_state": {"method": "r²SCAN", "program": "dft", "energy_above_hull_meV_per_atom": 64, "magnetic_order": "antiferromagnetic"}, "notes_on_the_results": {"notes": ["The free electrons' plasma energy is 5.81 eV (6.6 across c and 3.7 along c). The plasmon is given for light polarised across c, where the crystal conducts best. With the transitions between bands, the lowest plasmon lies at 9.16 eV, where that polarisation's ε₁ rises through zero and ε₂, with the free electrons' part, is 1.3.", "For light polarised across c, the ε₂ of the transitions between bands is already over 1 at 0.3 eV, the lowest energy that is looked at, so no onset is given. A clear window, in which it stays under 1 just above the plasmon, is looked for only where the plasmon lies under 5 eV.", "The absorption of a small sphere of it in water has no strong, clear peak between 0.5 and 5 eV, but rises to 87 μm² per μm³ by 5 eV. The sphere's plasmon needs ε₁ near −3.5 and a small ε₂."]}, "run_times": {"this_property": ["r²SCAN single point with independent-particle optics (8 atoms, 2,304 k-points, 1,152-point k-mesh for the optics, 144 bands, k·p interpolation between the k-points, spin-polarised): 1.7 min on 16 vCPUs (AMD EPYC)."]}}